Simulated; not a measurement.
{"formula": "Sr8Ga2O", "space_group": "C2/m", "property": "electric field gradients and quadrupole couplings", "method": {"name": "r²SCAN+rVV10", "program": "dft", "known_error": "In our tests on 74 crystals, none a known magnet or with a U, 83 quadrupole couplings lay typically 10% from the measured ones, but small ones can be far off, and in four salts with nearly degenerate d orbitals Fe's Mössbauer splittings were mostly 1.6 to 3 times too large."}, "notes": ["The gradients are for atoms at rest. Vzz is the tensor's principal value of largest size. A coupling is the size of eQVzz/h, for the isotope's tabulated quadrupole moment Q (Stone, IAEA, INDC(NDS)-0833, 2021). A site's number counts its element's sites in the structure's order.", "The remaining notes are on the crystal's structure and ground state.", "r²SCAN+rVV10 can give a metal moments that are too large, or that the real one lacks, and can choose the wrong order."], "caution": "Some of these results are doubtful; see the notes after them.", "values": {"sites": {"Sr1": {"Vzz_1e21_V_per_m2": -6.81, "asymmetry": 0.24, "isotope": "87Sr", "quadrupole_coupling_size_MHz": 50.2, "highest_NQR_line_MHz": 8.33}, "Sr2": {"Vzz_1e21_V_per_m2": 5.87, "asymmetry": 0.83, "isotope": "87Sr", "quadrupole_coupling_size_MHz": 43.3, "highest_NQR_line_MHz": 6.8}, "Sr3": {"Vzz_1e21_V_per_m2": 4.57, "asymmetry": 0.54, "isotope": "87Sr", "quadrupole_coupling_size_MHz": 33.7, "highest_NQR_line_MHz": 5.49}, "Sr4": {"Vzz_1e21_V_per_m2": 2.6, "asymmetry": 0.6, "isotope": "87Sr", "quadrupole_coupling_size_MHz": 19.2, "highest_NQR_line_MHz": 3.1}, "Ga": {"Vzz_1e21_V_per_m2": 1.82, "asymmetry": 0.69, "isotope": "69Ga", "quadrupole_coupling_size_MHz": 7.52, "highest_NQR_line_MHz": 4.05}, "O": {"Vzz_1e21_V_per_m2": -3.69, "asymmetry": 0.54, "isotope": "17O", "quadrupole_coupling_size_MHz": 2.29, "highest_NQR_line_MHz": 0.653}}}, "structure": {"cell": {"a": 30.384, "b": 4.316, "c": 6.597, "beta": 97.62}, "sites": [["Sr", "4i", 0.0664, 0, 0.2638], ["Sr", "4i", 0.1613, 0, 0.8154], ["Sr", "4i", 0.3, 0, 0.6656], ["Sr", "4i", 0.4637, 0, 0.2022], ["Ga", "4i", 0.2579, 0, 0.112], ["O", "2a", 0, 0, 0]], "relaxed_in": "r²SCAN+rVV10", "starting_structure": "a calculated one from the Alexandria database"}, "ground_state": {"method": "r²SCAN+rVV10", "program": "dft", "energy_above_hull_meV_per_atom": 95, "magnetic_order": "ferrimagnetic", "kind_of_order_is_decided_in_this_method": false}, "notes_on_the_results": {"notes": ["By Löwdin's projections, Ga's p orbital along the axis of Vzz holds 0.88 electrons, and the two across it 0.81 each on average. These counts move charge from anions to cations, so they compare only between sites with like neighbours, and to about 0.03 electron. In our tests an imbalance of under 0.2 electron followed the gradient poorly.", "At Sr1, Sr2, Sr3, Sr4 and O, a coarser mesh of k-points may change the gradient by up to a quarter, or by 0.04 × 10²¹ V/m² where it is small.", "The gradients are those of the magnetic state, whose order, uneven filling of the orbitals or slight distortion can give a site a gradient or an asymmetry that the structure's symmetry forbids. Where it makes a site's atoms differ, the largest is given. Vzz runs from −6.81 to −6.57 at Sr1, from +4.39 to +4.57 at Sr3 and from +2.08 to +2.60 at Sr4. An NQR line leaves out the hyperfine field of that order, which would split it.", "Where the asymmetry is near 1, Vzz's sign and axis say little.", "The remaining notes are on the crystal's structure and ground state.", "The magnetic order is undecided, since the lowest states are too close to rank with confidence.", "In its magnetic order, a distortion shifts atoms by up to 0.03 Å, which is averaged out in the structure that is given."]}, "run_times": {"this_property": ["r²SCAN+rVV10 single point with electric field gradients, 2 runs (11 atoms, spin-polarised): 18 min (288 k-points) and 77 min (512 k-points) on 16 vCPUs (AMD EPYC).", "r²SCAN+rVV10 single point (11 atoms, 288 k-points, spin-polarised): 20 min on 16 vCPUs (AMD EPYC).", "Together these used 31 vCPU-hours."]}}